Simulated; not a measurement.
{"formula": "Ti3Bi", "space_group": "Pm-3n", "property": "surface energy and work function", "of": {"face": "(1 1 0)", "terminations": ["Bi, with Ti at 0.94 Å beneath it as cut", "Ti, with Ti at 0.94 Å and Ti at 1.88 Å beneath it as cut"]}, "method": {"name": "r²SCAN on a slab", "program": "dft", "known_error": "In our r²SCAN tests on four faces of Fe and Ni, work functions were 0.25 to 1.0 eV too low, and Fe's mean surface energy matched measurement; other magnets' are untested."}, "notes": ["The slab was started in the crystal's magnetic order, and no other was tried at the face.", "The surface stress is rough: in our test on one face of a metal, it went from 0.8 to 1.9 N/m with the mesh and the thickness.", "The moments are sizes, for each element's outermost atoms, however deep those lie. Each is within a sphere whose radius is about 0.4 of its atom's shortest bond, so a change in that bond at the face changes the value by that alone.", "The slab's two sides differ, so its energy and stress are their means, and any pair of numbers is in the order of the terminations.", "The slab is bare and stoichiometric. A learned potential (PET-OMat) chose its cut and starting positions, from which r²SCAN relaxed it, with its middle held. A reconstruction may have been missed, and no other thickness was tried.", "The values leave out spin–orbit coupling.", "The remaining notes are on the crystal's structure and ground state.", "r²SCAN can give a metal moments that are too large, or that the real one lacks, and can choose the wrong order."], "caution": "Some of these results are doubtful; see the notes after them.", "structure": {"cell": {"a": 5.312}, "sites": [["Ti", "6c", 0.25, 0, 0.5], ["Bi", "2a", 0, 0, 0]], "relaxed_in": "r²SCAN", "starting_structure": "a calculated one from the Alexandria database", "slab": {"atoms": 24, "thickness_A": 11.3, "surface_cell": {"a": 5.31, "b": 7.51, "gamma": 90.0}}}, "values": {"mean_surface_energy_J_per_m2": 1.44, "work_function_eV": [4.29, 3.43], "mean_tensile_surface_stress_averaged_over_directions_N_per_m": 2.3, "outer_atoms_move_out_from_slab_middle_A": [{"Bi": -0.01}, {"Ti": -0.06}], "moment_within_spheres_of_topmost_atoms_μB": [{"Ti": 0.99}, {"Ti": 1.26}], "their_moment_within_spheres_in_the_crystal_μB": [{"Ti": 0.62}, {"Ti": 0.62}]}, "ground_state": {"method": "r²SCAN", "program": "dft", "energy_above_hull_meV_per_atom": 2, "magnetic_order": "ferromagnetic"}, "notes_on_the_results": {"notes": ["Those differ slightly, which adds to the error of any difference between the runs, and can by itself fail a check.", "The cut breaks 30.1 Ti–Bi (2.97 Å) and 25.1 Ti–Ti (2.66 to 3.25 Å) bonds per nm², for the two new faces together.", "Another cut of this face, which the learned potential puts about as low or lower, wasn't calculated to the end or failed a check."]}, "run_times": {"this_property": ["The learned potential PET-OMat, first guess at the structure, which DFT may not use (8 atoms): 10 s on 4 vCPUs (AMD EPYC).", "The learned potential PET-OMat, screening and relaxations of candidate slabs, 3 runs (at most 96 atoms): from 69 s (1 face) to 3.1 min (8 faces) on 16 vCPUs (AMD EPYC), summing to 5.7 min.", "r²SCAN relaxation in a fixed cell, with its SCF unconverged, 2 runs (spin-polarised, cell with vacuum): 15 min (32 atoms, 25 k-points) and 36 min (40 atoms, 20 k-points) on 16 vCPUs (Intel Xeon).", "r²SCAN relaxation in a fixed cell (40 atoms, 20 k-points, spin-polarised, cell with vacuum, 6 steps): 2.4 h on 32 vCPUs (Intel Xeon).", "r²SCAN relaxation in a fixed cell, 2 runs (spin-polarised, cell with vacuum, 6 steps): 11 min (24 atoms, 35 k-points) and 63 min (32 atoms, 25 k-points) on 16 vCPUs (Intel Xeon).", "r²SCAN single point, 7 runs (spin-polarised): from 60 s (8 atoms, 1,584 k-points) to 6.0 min (40 atoms, 48 k-points, cell with vacuum) on 16 vCPUs (Intel Xeon), summing to 19 min.", "r²SCAN single point, 2 runs (8 atoms, spin-polarised): 67 s (1,573 k-points) and 6.5 min (1,440 k-points) on 4 vCPUs (Intel Xeon).", "r²SCAN relaxation in a fixed cell, 2 runs (spin-polarised, cell with vacuum): 61 s (16 atoms, 49 k-points, 4 steps) and 4.0 min (24 atoms, 35 k-points, 8 steps) on 16 vCPUs (Intel Xeon).", "Together these used 118 vCPU-hours.", "These runs were for 5 cuts of its faces together."]}}